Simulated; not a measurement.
{"formula": "Ga2GeTe", "space_group": "I-42d", "property": "point defect", "of": {"defect": "F on Te's site"}, "method": {"name": "HSE06 supercell at one k-point, with the atoms held where r²SCAN+rVV10 left them after a search in PBEsol, and corrected for its size", "program": "VASP 6.6.1, with our DFT code for the band gap and the permittivities, our DFT code for the step to the valence-band top, and pydefect 0.10.1 for the correction", "known_error": "Twenty donors' levels were 0.13 eV from measured ones on average, but the eight deeper than 0.1 eV were 0.3 off and the worst 1.2. Any check of this hybrid's levels against measurement, here or in the notes, used r²SCAN's step from the supercell's highest filled level to the valence-band top. None was repeated with the hybrid's own step, which is used here. That step is calculated in our DFT code, and is taken to be the same in VASP."}, "notes": ["Charges from +1 to −1 were calculated, in a supercell of 48 atoms whose images lie 11.1 Å apart. There, at one mean-value k-point, away from Γ, VASP relaxed nine defect structures with PBEsol, and then, with r²SCAN+rVV10, the best at each charge that the defect held. A relaxation stops, often at its first step in the second functional, once it is predicted to gain under 4 meV more in the first or 8 meV in the second, and that gain is counted. One that runs out of steps may have up to 50 meV left. The size correction (after Kumagai and Oba) uses a static permittivity of 15.7 to 16.3 by axis.", "Only the nearest neighbours are listed, so longer bonds may be left out.", "The remaining notes are on the crystal's structure and ground state.", "Without spin–orbit coupling, a narrow gap in r²SCAN+rVV10 of a compound of Sb, Te, Hg or Tl can be too wide as well as too narrow.", "With spin–orbit coupling a gap in r²SCAN+rVV10 is usually too narrow, so it needn't be nearer the real one than the gap without."], "values": {"host_band_gap_eV": 1.13, "stable_charges": [1, -1], "transition_levels": [{"charges": "+1/-1", "above_valence_band_eV": 0.62, "below_conduction_band_eV": 0.51}]}, "structure": {"cell": {"a": 5.934, "c": 11.879}, "sites": [["Ga", "8d", 0.2056, 0.25, 0.125], ["Ge", "4a", 0, 0, 0], ["Te", "4b", 0, 0, 0.5]], "relaxed_in": "r²SCAN+rVV10", "starting_structure": "a calculated one from the Alexandria database"}, "ground_state": {"method": "r²SCAN+rVV10", "program": "our DFT code", "energy_above_hull_meV_per_atom": 0, "magnetic_order": "none"}, "notes_on_the_results": {"notes": ["VASP then ran HSE06 on three of the defect's structures and on the perfect cell, with the atoms held. Those are the states that were stable in r²SCAN or might become so, and the hybrid hasn't tested any other charge. The valence-band top is the perfect cell's highest level, moved by HSE06's own step from its k-point to the true top, and the gap of 1.1 eV is HSE06's by our DFT code. These values leave out spin–orbit coupling, which narrows the ground state's gap by 0.17 eV. The step from the perfect cell's highest filled level to the valence-band top is 0.43 eV, by two HSE06 runs in our DFT code on r²SCAN+rVV10's structures: the perfect supercell at its one k-point, and the crystal's own cell on a k-mesh. Having only one k-point shifts that level, usually downwards through the exact exchange, and counting the step from it cancels that error.", "As the Fermi level rises through the gap, the defect's charge goes from +1 to −1. (+1/−1) lies 0.62 eV above the valence-band top and 0.51 eV below the conduction-band bottom. It takes more than one electron at once (negative U), and there the charge 0 lies 0.28 eV higher.", "Counting from the valence-band top, the study from r²SCAN+rVV10's energies, in the same gap, has (+1/−1) at 0.48 eV.", "At a charge of +1, it has 2 Ga at 2.05 Å, where Te had 4 Ga at 2.73 Å (of which 2 Ga are now 3.62 to 3.70 Å away), and lies 0.9 Å off the site. At a charge of −1, it has 2 Ga at 2.06 Å, where Te had 4 Ga at 2.73 Å (of which 2 Ga are now 3.14 Å away), and lies 1.2 Å off the site, and one Ga atom has moved 1.1 Å towards the defect's site."]}, "run_times": {"this_property": ["Our DFT code, r²SCAN single point, 2 runs (8 atoms): 12 s (75 k-points) and 16 s (200 k-points) on 4 vCPUs (Intel Xeon).", "Our DFT code, r²SCAN single point with band energies, 3 runs (8 atoms): from 6 s (5×5×5 k-mesh, bands at 4 k-points) to 23 s (147 k-points, bands at 3 k-points) on 4 vCPUs, summing to 51 s.", "Our DFT code, HSE06 single point with band energies (8 atoms, 75 k-points, bands at 3 k-points): 58 s on 16 vCPUs (AMD EPYC).", "Our DFT code, r²SCAN DFPT Γ-point phonons, permittivity and Born charges with their ground state (8 atoms, 200 k-points, further k-points of its own for the field's response): 3.3 min on 4 vCPUs (AMD EPYC 9R45).", "pydefect, finite-size charge corrections, 10 runs: 2 to 3 s each on 4 vCPUs, summing to 23 s.", "Our DFT code, HSE06 single point of the perfect supercell for the step to the valence-band top (48 atoms, 1 k-point): 33 s on 16 vCPUs (Intel Xeon).", "Our DFT code, HSE06 single point with band edges for the step to the valence-band top (8 atoms, 125 k-points): 24 s on 16 vCPUs (Intel Xeon).", "Its runs, timed or not, include those on the perfect crystal, and the semilocal search for the defect's structures."]}}